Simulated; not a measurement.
{"formula": "CaPd4ZnSb2", "space_group": "R-3m", "property": "Mössbauer parameters", "of": {"nucleus": "121Sb"}, "method": {"name": "r²SCAN", "program": "dft", "known_error": "In our tests its isomer shifts missed 16 measured ones by 0.5 mm/s on average, and its quadrupole couplings missed 83 measured ones of various elements, three of them Sb's, by 10% in the median."}, "notes": ["The parameters are for atoms at rest. Velocities are for the γ ray of 37.13 keV. The coupling is eQVzz, for the ground level's tabulated quadrupole moment Q of −543 mb (Stone, IAEA, INDC(NDS)-0833, 2021).", "The isomer shift is against InSb, from the density at the nucleus by a straight line that is fitted to the measured shifts of 16 sites. In our tests that line put InSb itself at +0.47 mm/s, and not at zero. How well it ranks similar crystals hasn't been tested.", "Spin–orbit coupling is left out, which can move the gradients at and beside Sb. In our tests it moved some heavy elements' by next to nothing, and Bi's in Bi₂Se₃ by over half."], "caution": "Some of these results are doubtful; see the notes after them.", "structure": {"cell": {"a": 4.489, "c": 26.357}, "sites": [["Ca", "3a", 0, 0, 0], ["Pd", "6c", 0, 0, 0.1417], ["Pd", "6c", 0, 0, 0.4061], ["Zn", "3b", 0, 0, 0.5], ["Sb", "6c", 0, 0, 0.2482]], "relaxed_in": "r²SCAN", "starting_structure": "a calculated one from the Alexandria database"}, "values": {"sites": {"Sb": {"isomer_shift_mm_per_s": 1.36, "quadrupole_coupling_mm_per_s": -1.5, "Vzz_1e21_V_per_m2": 3.41, "asymmetry": 0, "Vzz_axis": "along c (towards a neighbouring Pd)"}}}, "ground_state": {"method": "r²SCAN", "program": "dft", "energy_above_hull_meV_per_atom": 106, "magnetic_order": "none"}, "notes_on_the_results": {"notes": ["At Sb, a coarser mesh of k-points changes the quadrupole coupling by 0.08 mm/s.", "By Löwdin's projections, Sb's valence shell holds 1.58 s and 3.68 p electrons, of which the p orbital along the axis of Vzz holds 1.27 electrons, and the two across it 1.21 each on average. These counts move charge from anions to cations, so they compare only between sites with like neighbours, and to about 0.03 electron. In our tests an imbalance of under 0.2 electron followed the gradient poorly. In a few test crystals an s electron was worth about −19 mm/s of shift, and a p electron +1."]}, "run_times": {"this_property": ["r²SCAN single point with electric field gradients, 2 runs (8 atoms): 8 s (1,372 k-points) and 17 s (2,916 k-points) on 16 vCPUs (AMD EPYC).", "r²SCAN single point (8 atoms, 722 k-points): 27 s on 4 vCPUs (AMD EPYC).", "Together these used 8.5 vCPU-minutes."]}}